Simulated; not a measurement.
{"property": "core-level binding energies and their shifts (XPS)", "surface": "amorphous SiO₂ with 4.1 OH per nm²", "species": "NMe3 (trimethylamine), adsorbed whole. No atom of it is within bonding distance of the surface. It accepts 1 hydrogen bond.", "structure_from": "r²SCAN+rVV10 in our DFT code relaxed it, after a search with a learned potential. It's the lowest structure found in which the adsorbate stays whole, but the search also met a lower product of a reaction. In that functional it lies at -0.96 eV from the clean slab and the free adsorbate.", "series": ["Core levels after adsorption of ammonia and the methylamines on amorphous SiO₂ with 4.1 OH per nm², changing the number of methyl groups", "Core levels after adsorption of NMe3 on hydroxylated amorphous oxides, changing the oxide", "Core levels after adsorption of NMe3 on hydroxylated SiO₂, changing its form and face", "Core levels after adsorption of NMe3 on the metals, nitrides and oxides that meet in selective deposition, changing the surface", "Core levels after adsorption of NMe3 on amorphous SiO₂, changing how the surface is ended"], "slab": "The slab was cut from a glass that the learned potential PET-MAD-S 1.6 quenched from the melt, and that r²SCAN+rVV10 relaxed to zero stress. Its lower part is held, and the cut bonds there are capped with H or OH. That potential chose which silanols to condense, and annealed the top, and r²SCAN+rVV10 then chose among several forms. Here its cell has 60 O, 29 Si, 21 H, 3 C and N in all, on 1.45 nm², which makes 0.69 of the added species per nm². This is one patch of 1.5 nm² of one glass, whose sites differ from each other and from other patches'. It has strained small rings, and hollows about 5 Å deep. The clean face is metastable, as a rearranged form of a slab of 101 atoms lies about 1.6 eV lower in r²SCAN+rVV10.", "definition": "A binding energy is the energy that takes one electron out of that atom's core shell, with the other electrons relaxed and the nuclei held, as in the main line of an X-ray photoelectron spectrum (XPS). It counts from the clean face's vacuum level, with the substrate's own lines held where they are on the clean face, as spectra are aligned in practice. A measured spectrum counts from the sample's Fermi level, and so lies several eV lower, so it's the distances between the lines here, the substrate's included, that compare with one. A shift is this line less the other, so that a positive one is a higher binding energy. Its initial-state part is the change in the depth of the shell's Kohn–Sham level without a hole, and its final-state part is the rest, which is negative where the hole is better screened. Satellites, multiplets and vibrations are left out.", "method": "Plane-wave PAW DFT in VASP 6.6.1, in r²SCAN, HSE06 and PBEsol, all on that one structure, with a cutoff of 450 eV, real-space projectors, Gaussian smearing of 0.05 eV, the Γ point, and the Coulomb kernel cut off across the vacuum. The PAW files are O, Si_GW, H, C and N_GW. Each energy is the difference of two self-consistent total energies, with and without the hole (ΔSCF). The hole is spherical and has no spin, and the rest of the core is frozen. The runs have no spin. The electron leaves the slab. Our own classical correction turns the thin slab, with a hole in every cell, into a thick solid with one hole. It treats the hole as a charge in a layered dielectric (after Komsa and Pasquarello, Phys. Rev. Lett. 110, 095505, 2013), whose permittivity is the slab's own answer to a field in r²SCAN. With a hole the bands' fillings are held, with few or no empty bands, so VASP's warnings of too few bands and of their order are expected. The energy is minimised until a step gains under 3 meV, or for at most 16 steps (twice, if those still gain over 30), in PBEsol from the ground state's orbitals, and then in each other functional from the last one's. That aims at the state which grows out of the ground state, though where the hole pulls an empty level down, electrons can drift into it. Charges are Bader's, from critic2, and count the hole's own. They're only a rough guide to a shift, since a hole makes its atom's basin swell, and the border between two atoms of one element moves easily. So a species' gain of Bader electrons overstates what the hole draws from the slab, most of all where its atom is bonded to the surface. A bond here is a distance within about 0.4 Å of the sum of two covalent radii.", "scale": "The calculation gives only differences, so each functional is made to match one measured line of each element, which no shift depends on: N 1s at 405.52 eV in NH3 gas (as given by Jana and Herbert, 2023); C 1s at 290.84 eV in CH4 gas (as given by Wang and Chong, 2025); O 1s at 539.9 eV in H2O gas (as given by Ozaki et al., 2016); Si 2p3/2 at 107.1 eV in SiH4 gas (our estimate from the 107.3 eV that Ozaki et al., 2016 give for Si 2p, which we take for the doublet's centre).", "known_errors": "Our lab check was on OH, water and small molecules on oxides, half of them on TiO₂. r²SCAN missed 14 measured shifts between two lines of one element in one sample by 0.30 eV on average, or 11% of their mean size (HSE06 by 0.31 eV and PBEsol by 0.29 eV), and by 1.1 at most, and had the right sign in 14 of the 14 of 0.2 eV or more. It missed 4 distances between lines of unlike elements by 0.34 eV on average, or 0.16% (HSE06 by 0.26 eV and PBEsol by 0.53 eV), and by 0.5 at most. That met our own marks. It had no case like this one, with such a species on this sort of substrate, so these values' errors may be larger. On the molecules by which we chose the PAW files, r²SCAN's shifts differed on average from those of all-electron PySCF, whose whole core relaxes, by 0.04 eV for N (1%; 8 molecules; 0.02 eV in the final-state part alone), 0.05 eV for C (1%; 10 molecules; 0.03 eV in the final-state part alone), 0.03 eV for O (2%; 8 molecules; 0.05 eV in the final-state part alone) and 0.18 eV for Si (7%; 6 molecules; 0.11 eV in the final-state part alone). In tests on a few insulators and semiconductors, a line moved by 0.03 eV on average and 0.16 at most with the holes twice as far apart, at the same coverage (21 holes, in PBEsol); by 0.03 eV on average and 0.10 at most with a thicker slab (9 holes, in PBEsol); by 0.01 eV on average and 0.08 at most with a finer k-mesh (15 holes, in PBEsol); by 0.03 eV on average and 0.13 at most with a cutoff of 600 eV and exact projectors (9 holes, in r²SCAN). Between our thin slabs of one compound, the distance of the substrate's own lines from each other varies by up to about 0.4 eV (0.7 in SrTiO₃). No shift of a surface species from a free molecule was checked against measurements, and such a one also has the error of the face's vacuum level. The lines are for this coverage, and include the field of the species in the other cells. In three PBEsol tests outside metals, a quarter of the coverage moved a line by 0.14 to 0.37 eV, or 14 to 27% of the species' change to the vacuum level. A line also depends on its structure: bonds 0.02 Å shorter moved one molecule's Hf 4f by 0.22 eV.", "substrate": {"about": "Its own lines are of a hole on one atom near the clean slab's middle, which is only 5 Å under its outermost atoms, moved by their initial-state shifts to the mean of that element's atoms there.", "binding_energy_eV": {"Si 2p3/2": {"r²SCAN": 108.86, "HSE06": 108.91, "PBEsol": 108.59}, "O 1s": {"r²SCAN": 538.2, "HSE06": 538.17, "PBEsol": 538.16}}, "standard_deviation_of_those_atoms'_levels_in_r²SCAN_eV": {"Si": 0.18, "O": 0.16}, "electronic_permittivity_in_the_slab's_middle_in_r²SCAN": 2.3, "change_of_the_vacuum_level_from_the_clean_face's_in_r²SCAN_eV": -0.53}, "lines": [{"line": "N 1s", "atom": "N1", "which_is": "N in NMe3 (which has no bond to the surface), bonded to 3 C", "atoms_like_it_with_itself": 1, "bond_lengths_ang": {"C": [1.46, 1.47, 1.47]}, "hydrogen_bonds": ["accepted from O, 1.46 Å from the H"], "height_over_the_clean_face's_outermost_heavy_atom_ang": 0.8, "binding_energy_eV": {"r²SCAN": 405.9, "HSE06": 405.96, "PBEsol": 406.04}, "shifts": [{"from": "free NMe3's N bonded to 3 C", "eV": {"r²SCAN": 1.15, "HSE06": 1.18, "PBEsol": 1.13}, "initial-state_part_in_r²SCAN_eV": 1.97, "final-state_part_in_r²SCAN_eV": -0.82}], "in_r²SCAN": {"bader_charge_without_and_with_the_hole_e": [-1.16, -1.15], "species'_gain_of_bader_electrons_with_the_hole": 0.12, "correction_for_the_hole's_images_already_included_eV": 2.46}}, {"line": "C 1s", "atom": "C2", "which_is": "C in NMe3 (which has no bond to the surface), bonded to 3 H and N", "atoms_like_it_with_itself": 3, "bond_lengths_ang": {"H": [1.09, 1.09, 1.1], "N": [1.47]}, "height_over_the_clean_face's_outermost_heavy_atom_ang": 1.8, "binding_energy_eV": {"r²SCAN": 291.85, "HSE06": 291.87, "PBEsol": 291.81}, "shifts": [{"from": "free NMe3's C bonded to 3 H and N", "eV": {"r²SCAN": 0.58, "HSE06": 0.58, "PBEsol": 0.53}, "initial-state_part_in_r²SCAN_eV": 1.18, "final-state_part_in_r²SCAN_eV": -0.6}], "in_r²SCAN": {"bader_charge_without_and_with_the_hole_e": [0.34, -0.78], "species'_gain_of_bader_electrons_with_the_hole": 0.06, "range_of_the_like_atoms'_initial-state_shifts_from_this_one_eV": [-0.11, 0.04], "correction_for_the_hole's_images_already_included_eV": 2.54}}], "agreement_of_the_functionals": {"shifts_whose_sign_they_agree_on": 2, "shifts_whose_sign_they_disagree_on": 0, "their_mean_span": "0.05 eV, or 6% of the shifts' mean size"}, "structure": {"about": "In Å, with z along the outward normal. The atoms with lines are numbered, and the rest of the species and the slab's nearest atoms follow.", "cell_ang": [[12.048, 0.0, 0.0], [-0.184, 12.041, 0.0], [0.0, 0.0, 23.0]], "atoms": ["N1 0.00 0.00 0.00", "C2 0.31 1.02 1.00", "C -0.28 -1.29 0.63", "C 1.09 -0.13 -0.97", "H -1.14 -1.19 1.29", "H -0.50 -2.03 -0.14", "H 0.58 -1.64 1.22", "H 0.47 1.98 0.50", "H 1.22 0.76 1.56", "H -0.52 1.12 1.69", "H 0.80 -0.85 -1.74", "H 2.01 -0.47 -0.49", "H 1.27 0.84 -1.44", "H -1.22 0.45 -0.67", "H -2.56 -3.27 -0.38", "O -2.14 -3.70 -1.12", "O -2.13 0.82 -1.13", "O 0.72 2.68 -3.24", "O 0.44 0.09 -4.31", "O -1.08 3.26 -1.53", "Si -0.08 1.64 -4.22", "O 0.71 -2.57 -4.72", "Si -0.08 3.96 -2.59"]}, "run_times": ["the ground state of a slab in VASP, in PBEsol and then r²SCAN and then HSE06, with its answer to a field (114 atoms): 840 s on 16 vCPUs (Intel Xeon).", "a core hole of a slab in VASP, in PBEsol and then r²SCAN and then HSE06, 2 runs (114 atoms): 360 to 531 s each on 16 vCPUs (AMD EPYC, Intel Xeon)."]}